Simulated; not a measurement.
{"formula": "La2SiO5", "space_group": "C2/c", "property": "point defect", "of": {"defect": "C on O's site", "site": ["O", "8f", 0.0964, 0.5143, 0.1589]}, "method": {"name": "r²SCAN supercell at one k-point, searched from several starting structures in PBEsol, corrected for its size, and set against HSE06's band edges", "program": "VASP 6.6.1, with our DFT code for the band edges and the permittivity, and pydefect 0.10.1 for the correction", "known_error": "Twenty-four acceptors' levels were 0.26 eV from measured ones on average, and mostly too deep; formation energies were 0.5 eV off for Schottky and Frenkel pairs, nearly all in halides, and a like calculation of neutral oxygen vacancies was 0.8 eV off."}, "notes": ["The remaining notes are on the crystal's structure and ground state.", "The gap in r²SCAN is typically 20 to 30% too narrow, by our tests."], "caution": "Some of these results are doubtful; see the notes after them.", "values": {"stable_charges": null, "transition_levels": null, "formation_energy_with_fermi_level_at_valence_band_top_eV": null, "formation_energy_with_fermi_level_in_mid_gap_eV": null}, "structure": {"cell": {"a": 14.846, "b": 7.052, "c": 11.072, "beta": 121.6}, "sites": [["La", "8f", 0.0369, 0.2495, 0.4628], ["La", "8f", 0.1461, 0.1235, 0.8313], ["Si", "8f", 0.1787, 0.4153, 0.3126], ["O", "8f", 0.0167, 0.0891, 0.8947], ["O", "8f", 0.0964, 0.5143, 0.1589], ["O", "8f", 0.118, 0.2203, 0.3124], ["O", "8f", 0.1913, 0.4448, 0.9386], ["O", "8f", 0.2067, 0.13, 0.6649]], "relaxed_in": "r²SCAN", "starting_structure": "a calculated one from the Alexandria database"}, "ground_state": {"method": "r²SCAN", "program": "our DFT code", "energy_above_hull_meV_per_atom": 23, "magnetic_order": "none"}, "notes_on_the_results": {"notes": ["Charges from +4 to −2 were calculated, in a supercell of 96 atoms whose images lie 11.1 Å apart. There, at one mean-value k-point, away from Γ, VASP relaxed 25 defect structures with PBEsol, and then, with r²SCAN, the best at each charge that the defect held. A relaxation stops, often at its first step in the second functional, once it is predicted to gain under 4 meV more in the first or 8 meV in the second, and that gain is counted. One that runs out of steps may have up to 50 meV left. The size correction (after Kumagai and Oba) uses a static permittivity of 13 to 22 by axis. Of three sites it is on the one that is lowest at a charge of −2, by 0.22 and 1.07 eV in PBEsol. Its other charges were started only there, and on another site its levels may differ. Of the five sites that O has, only three were calculated.", "The band edges are HSE06's, by our DFT code, 6.3 eV apart. Aligned by the mean electrostatic potential, HSE06's valence-band top lies 0.73 eV below r²SCAN's, and its conduction-band bottom 0.41 eV above r²SCAN's, whose gap is 5.15 eV with the supercell's settings. Unless it is said below, a deep level stays put while those edges move, so its depth changes by that edge's shift.", "The defect's levels aren't settled, since at a charge of +4, 0 and −1 a run didn't finish or didn't settle.", "The study goes on without counting those runs of the defect, so none of the numbers below is settled. As the Fermi level rises through the gap, the defect's charge goes from +4 to +3, then +2, then +1, then −1, then −2. (+4/+3) lies 0.94 eV above the valence-band top and 5.34 eV below the conduction-band bottom. (+3/+2) lies 2.10 eV above the valence-band top and 4.19 eV below the conduction-band bottom. (+2/+1) lies 2.58 eV above the valence-band top and 3.70 eV below the conduction-band bottom. (+1/−1) lies 2.94 eV above the valence-band top and 3.34 eV below the conduction-band bottom. It takes more than one electron at once (negative U), and there the charge 0 lies 0.37 eV higher. (−1/−2) lies 3.92 eV above the valence-band top and 2.37 eV below the conduction-band bottom.", "At a charge of −2, it has 1 Si at 1.76 Å and 2 La at 2.41 to 2.59 Å, where O had 1 Si at 1.64 Å and 2 La at 2.50 to 2.53 Å, and lies 0.3 Å off the site. At a charge of −1, with one unpaired electron and 68% of the atoms' spin on one C, it has 1 Si at 1.80 Å and 2 La at 2.48 to 2.57 Å, where O had 1 Si at 1.64 Å and 2 La at 2.50 to 2.53 Å. At a charge of +1, with one unpaired electron and 66% of the atoms' spin on one C, it has 1 O at 1.49 Å and 1 La at 2.54 Å, where O had 1 Si at 1.64 Å and 1 La at 2.50 Å (of which 1 Si is now 1.86 Å away), and lies 0.8 Å off the site, and 3 O atoms have moved 0.6 to 0.8 Å towards the defect's site. At a charge of +2, it has 1 O at 1.29 Å, where O had 1 Si at 1.64 Å and 1 La at 2.50 Å (of which 1 La is now 3.25 Å away and 1 Si is now 1.86 Å away), and lies 0.7 Å off the site, and one Si atom has moved 1.3 Å off its site. At a charge of +3, with one unpaired electron and 73% of the atoms' spin on one C and one O, it has 1 O at 1.21 Å, where O had 1 Si at 1.64 Å and 1 La at 2.50 Å (of which 1 La is now 3.55 Å away and 1 Si is now 1.90 Å away), and lies 0.9 Å off the site, and one Si atom has moved 1.4 Å off its site.", "Formation energy, not settled: 4.01 eV with the Fermi level in mid-gap (−4.36 eV at the valence-band top and −1.50 eV at the conduction-band bottom), under the conditions of growth that favour the defect most, with chemical potentials, counted from the elements at 0 K, of 0.00 eV for C and −4.72 eV for O, in equilibrium with elemental C, solid La₄SiO₈ (structure by analogy) and solid SiC from the Materials Project. Where the energy is below zero, the defect would form until it had moved the Fermi level.", "At a charge of 0 the defect can capture a hole from the valence-band top, which frees 3.32 eV. Its luminescence isn't settled, since its levels aren't, so these numbers are only for information. The atoms then move, by 4.8 amu^½ Å in mass-weighted distance, and give 1.17 eV to phonons, so the emission peaks at 2.15 eV. Of that relaxation, 0.38 eV is the correction for the cell's size, mostly for the ions' polarisation beyond it. The motion and its forces are only those within the cell. By the forces that set off that motion, the phonons' mean energy is 65 meV, and so the Huang–Rhys factor is 18. That makes the band 0.65 eV wide at half its height in the cold, and 0.71 eV at 300 K. The two states' parabolas cross 0.98 eV up, which is the classical barrier to capture without light. Any error in HSE06's gap passes into these energies. This capture is at the level (+1/0), 3.32 eV above the valence-band top and 2.96 eV below the conduction-band bottom. That isn't among the levels above, since the state at a charge of 0 misses being stable by 0.37 eV where it comes nearest. In that state, it has 1 O at 1.66 Å, 1 Si at 1.82 Å and 1 La at 2.47 Å, where O had 1 Si at 1.64 Å and 1 La at 2.50 Å, and lies 0.7 Å off the site.", "At a charge of +4, 0 and −1 at least one starting structure didn't settle, or rearranged the whole cell, and is left out. Much of the conduction-band bottom lies on La, whose 4f levels r²SCAN misplaces, so the defect's levels are less sure than usual.", "No charge more positive than +4 was calculated, though it may reach one, so a level may be missing, and the formation energy too high. Only the nearest neighbours are listed, so longer bonds may be left out.", "The remaining notes are on the crystal's structure and ground state.", "The crystal lies 23 meV per atom above another structure of this formula, one from the Materials Project in space group P2_1/c."]}, "run_times": {"this_property": ["Our DFT code, r²SCAN single point (32 atoms, 24 k-points): 18 s on 4 vCPUs (AMD EPYC).", "Our DFT code, HSE06 single point with band energies (32 atoms, 12 k-points, bands at 1 k-point): 3.1 min on 16 vCPUs (AMD EPYC).", "Our DFT code, r²SCAN single point with band energies (32 atoms, 45 k-points, bands at 4 k-points): 12 s on 16 vCPUs (AMD EPYC).", "Our DFT code, r²SCAN DFPT Γ-point phonons, permittivity and Born charges with their ground state (32 atoms, 24 k-points, further k-points of its own for the field's response): 1.7 min on 16 vCPUs (AMD EPYC).", "pydefect, finite-size charge corrections, 25 runs: 2 to 3 s each on 4 vCPUs, summing to 67 s.", "Its runs, timed or not, include those on the perfect crystal, and any on an element, but not those behind its hull of competing phases."]}}